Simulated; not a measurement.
{"formula": "MgZn7Se8", "space_group": "F-43m", "property": "point defect", "of": {"defect": "Mg on Zn's site", "site": ["Zn", "4b", 0.5, 0.5, 0.5]}, "method": {"name": "HSE06 supercell at one k-point, with the atoms relaxed from where r²SCAN left them after a search in PBEsol, and corrected for its size, with r²SCAN's changes of energy in a larger supercell of 128 atoms", "program": "VASP 6.6.1, with our DFT code for the band gap and the permittivities, and pydefect 0.10.1 for the correction", "known_error": "This sort of defect wasn't checked systematically, but donors' levels deeper than 0.1 eV were 0.3 eV from measured ones on average, and anion vacancies' 0.5 eV; those tests had no larger supercell and no relaxation in the hybrid."}, "notes": ["An electron that might trap itself beside it wasn't sought. Only the nearest neighbours are listed, so longer bonds may be left out. An element's sites are numbered in the order in which the structure lists them.", "The remaining notes are on the crystal's structure and ground state.", "The gap in r²SCAN is typically 20 to 30% too narrow, by our tests."], "caution": "Some of these results are doubtful; see the notes after them.", "structure": {"cell": {"a": 11.402}, "sites": [["Mg", "4a", 0, 0, 0], ["Zn", "4b", 0.5, 0.5, 0.5], ["Zn", "24g", 0, 0.25, 0.25], ["Se", "16e", 0.128, 0.128, 0.128], ["Se", "16e", 0.6251, 0.6251, 0.6251]], "relaxed_in": "r²SCAN", "starting_structure": "an ordered model of a disordered alloy, made by putting other elements into a structure from the Materials Project or the Crystallography Open Database and relaxing it with the learned potential PET-OMat"}, "values": {"host_band_gap_eV": 2.49, "stable_charges": [0], "transition_levels": []}, "ground_state": {"method": "r²SCAN", "program": "our DFT code", "energy_above_hull_meV_per_atom": 9, "magnetic_order": "none"}, "notes_on_the_results": {"notes": ["Charges from +2 to −2 were calculated, in a supercell of 64 atoms whose images lie 11.4 Å apart. There, at one mean-value k-point, away from Γ, VASP relaxed 30 defect structures with PBEsol, and then, with r²SCAN, the best at each charge that the defect held. A relaxation stops, often at its first step in the second functional, once it is predicted to gain under 4 meV more in the first or 8 meV in the second, and that gain is counted. One that runs out of steps may have up to 50 meV left. The size correction (after Kumagai and Oba) uses a static permittivity of 9.1. Each of two sites of Zn had its own search through the charges. The numbers here are for the site Zn1, on which the defect costs least in r²SCAN, to within 0.1 eV, in mid-gap.", "VASP then relaxed the perfect cell and two of the defect's structures in HSE06, on the same lattice. The perfect cell's atoms hardly moved. The valence-band top is the perfect cell's highest level, moved by r²SCAN's step from its k-point to the true top, and the gap of 2.5 eV is HSE06's by our DFT code.", "With r²SCAN, VASP also relaxed the states that are stable or nearly so in a larger supercell, of 128 atoms whose images lie 16.1 Å apart, and corrected them likewise. That changed their energies by +0.02 eV at 0. HSE06 wasn't run in that cell, and its energies at those charges are given the same changes.", "The defect is neutral at every Fermi level, with no level found in the gap. No positive state was found to be stable in the gap (though the crossing (+2/0) lies only 0.49 eV inside the valence band). No negative state was found to be stable in the gap.", "Counting from the valence-band top, the study from r²SCAN's energies, in the same gap, has no level in the gap.", "At a charge of 0, it has 4 Se at 2.53 Å, where Zn had 4 Se at 2.47 Å.", "The defect's own relaxation in HSE06 gained 0.03 eV at +2 and 0.01 eV at 0.", "The levels on the other site are only for information, and are from r²SCAN's energies in the first supercell, counted from HSE06's valence-band top. On Zn2 it costs 0.02 eV more in mid-gap, and has no level in the gap.", "HSE06 often makes so wide a gap too narrow, by a few tenths of an eV or, in the widest, by over 2 eV, so levels may lie further from one edge or both than is given, and one just inside the true gap may be missed."]}, "run_times": {"this_property": ["Our DFT code, r²SCAN single point (16 atoms, 3×3×3 k-mesh): 11 s on 4 vCPUs (AMD EPYC).", "Our DFT code, HSE06 single point with band energies (16 atoms, 3×3×3 k-mesh, bands at 1 k-point): 47 s on 16 vCPUs (AMD EPYC).", "Our DFT code, r²SCAN single point with band energies (16 atoms, 4×4×4 k-mesh, bands at 4 k-points): 15 s on 4 vCPUs (AMD EPYC).", "Our DFT code, r²SCAN DFPT Γ-point phonons, permittivity and Born charges with their ground state (16 atoms, 4×4×4 k-mesh, further k-points of its own for the field's response): 81 s on 16 vCPUs (AMD EPYC).", "pydefect, finite-size charge corrections, 31 runs: 2 to 4 s each on 4 vCPUs (AMD EPYC), summing to 80 s.", "Its runs, timed or not, include those on the perfect crystal, and the semilocal search for the defect's structures."]}}